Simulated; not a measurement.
{"formula": "C4H16Cl4CuN2O2", "space_group": "C2/c", "property": "relaxed structure and formation energy", "method": {"name": "r²SCAN+rVV10", "program": "dft", "known_error": "On molecular and organic crystals with hydrogen in our tests, none with a Hubbard U, it put 14 formation energies 0.1 eV per atom below their measured enthalpies, and made volumes 5% too small, on average. Its competing phases and elements may have used any of our builds. Put on one zero, their energies agreed within 0.13 meV per atom in nine of ten, but about one magnetic run in fifty ended in another state."}, "notes": ["The hull is built from a list of measured and predicted phases of these elements, in the same method. Most of those were relaxed by a learned potential and then loosely by DFT, which in a few left the potential's cell as it was.", "In our tests the cohesive energies of 22 transition metals missed by 0.4 eV per atom on average, and a compound carries its elements' errors in proportion.", "The formation energy leaves out zero-point energy, which matters with so much hydrogen, and in our tests those of compounds rich in N–H bonds lay 0.06 to 0.19 eV per atom below their measured enthalpies.", "The cohesive energy is relative to free atoms, and not to free molecules.", "An organic compound can lie far above the hull and still keep, since its bonds change only over high barriers.", "The groups are judged by their atoms' distances, and leave out bonds to metals.", "A label such as H1 counts that element's sites, in the structure's order.", "The formation energy is relative to N₂ molecules, H₂ molecules, fcc Cu, graphite, O₂ molecules and Cl₂ molecules.", "r²SCAN binds monovalent Cu in halides too weakly against divalent Cu and the metal, by 0.3 to 0.5 eV for each Cu atom in our tests against measurement. So it makes the real CuCl, CuBr and CuI unstable, and halides with less Cu too stable.", "Without a U, the gap in r²SCAN+rVV10 of a compound with moments on an open d shell can be several times too narrow.", "r²SCAN+rVV10 can choose the wrong magnetic order, or give one to a crystal that really has none."], "caution": "Some of these results are doubtful; see the notes after them.", "structure": {"cell": {"a": 10.463, "b": 7.062, "c": 16.494, "beta": 103.96}, "sites": [["N", "8f", 0.2449, 0.2498, 0.0857], ["H", "8f", 0.0378, 0.0906, 0.6532], ["H", "8f", 0.0778, 0.2996, 0.6739], ["H", "8f", 0.1011, 0.4131, 0.0058], ["H", "8f", 0.1113, 0.0688, 0.0078], ["H", "8f", 0.1546, 0.2444, 0.8847], ["H", "8f", 0.1928, 0.2484, 0.1311], ["H", "8f", 0.2292, 0.4543, 0.5725], ["H", "8f", 0.2473, 0.0468, 0.5755], ["Cu", "4e", 0, 0.3467, 0.25], ["C", "8f", 0.2069, 0.4214, 0.0326], ["C", "8f", 0.2172, 0.0741, 0.0344], ["O", "8f", 0.0148, 0.2197, 0.6356], ["Cl", "8f", 0.0412, 0.2323, 0.3801], ["Cl", "8f", 0.1988, 0.473, 0.251]], "relaxed_in": "r²SCAN+rVV10", "before_relaxation": {"source": "a measured one from the Crystallography Open Database", "space_group": "C2/c", "cell": {"a": 10.538, "b": 7.431, "c": 16.548, "beta": 104.32}, "sites": [["N", "8f", 0.2453, 0.2481, 0.0853], ["H", "8f", 0.0396, 0.136, 0.6663], ["H", "8f", 0.0741, 0.2886, 0.6721], ["H", "8f", 0.1131, 0.4026, 0.0079], ["H", "8f", 0.1287, 0.083, 0.0102], ["H", "8f", 0.1758, 0.2433, 0.8903], ["H", "8f", 0.2022, 0.2432, 0.1186], ["H", "8f", 0.2275, 0.4943, 0.5688], ["H", "8f", 0.2473, 0.0143, 0.5691], ["Cu", "4e", 0, 0.3341, 0.25], ["C", "8f", 0.2065, 0.4112, 0.0331], ["C", "8f", 0.2198, 0.0812, 0.0339], ["O", "8f", 0.0171, 0.2245, 0.6398], ["Cl", "8f", 0.0433, 0.2254, 0.3799], ["Cl", "8f", 0.1957, 0.4616, 0.2511]]}}, "values": {"formation_energy_eV_per_atom": -0.562, "energy_above_hull_meV_per_atom": 87, "cohesive_energy_eV_per_atom": 3.77, "band_gap_eV": 1.22, "gap_is_direct": false, "least_direct_gap_eV": 1.3, "density_g_per_cm3": 1.85, "volume_Å3_per_atom": 10.2, "magnetic_order": "ferromagnetic", "kind_of_order_is_decided_in_this_method": false, "net_moment_μB_per_formula_unit": 1.0, "covalent_groups_of_non_metals_per_formula_unit": {"C4H12N2": 1, "H2O": 2}, "dimensions_of_bonding": 0, "is_polar": false, "nearest_neighbours_Å": {"H–O": 0.97, "N–H": 1.03, "H–C": 1.09, "Cu–Cl": 2.24, "H–Cl": 2.24}, "neighbours": {"N": "2 H at 1.03 and 1.05 Å (108° apart) and 2 C at 1.49 Å (C–N–C 111°)", "H1": "1 O at 0.97 Å, facing 1 Cl at 2.44 Å (O–H···Cl 140°)", "H2": "1 O at 0.98 Å, facing 1 Cl at 2.24 Å (O–H···Cl 169°)", "H3, H4, H7 and H8": "1 C at 1.09 Å", "H5": "1 N at 1.05 Å, facing 1 O at 1.73 Å (N–H···O 164°)", "H6": "1 N at 1.03 Å, facing 1 Cl at 2.41 Å (N–H···Cl 131°)", "Cu": "4 Cl (2 at 2.24 and 2 at 2.26 Å) [CuCl₄, with angles of 97, 100, 133 and 138°]", "C1 and C2": "2 H at 1.09 Å (110° apart), 1 N at 1.49 Å and 1 C at 1.51 Å (N–C–C 109 to 110°)", "O": "2 H at 0.97 and 0.98 Å (106° apart)", "Cl1": "1 Cu at 2.24 Å", "Cl2": "1 H at 2.24 Å (bonded to another atom) and 1 Cu at 2.26 Å"}, "lowest_mixture_of_other_formulas": [{"formula": "NH4Cl", "space_group": "P-43m", "share_of_atoms": 0.414, "formation_energy_eV_per_atom": -0.706, "structure_is_from": "the Materials Project"}, {"formula": "(H3O)Cl·2H2O", "space_group": "Cc", "share_of_atoms": 0.253, "formation_energy_eV_per_atom": -1.036, "structure_is_from": "the Materials Project"}, {"formula": "CH4", "space_group": "I-43m", "share_of_atoms": 0.144, "formation_energy_eV_per_atom": -0.258, "structure_is_from": "the Materials Project"}, {"formula": "C", "share_of_atoms": 0.109}, {"formula": "Cu3Cl4", "space_group": "I-42m", "share_of_atoms": 0.081, "formation_energy_eV_per_atom": -0.725, "structure_is_from": "OQMD"}], "energy_above_that_mixture_meV_per_atom": 87}, "measured": ["Measured at an unlisted temperature: a = 10.538 Å, b = 7.431 Å, c = 16.548 Å and β = 104.32° (Inorganic Chemistry, 1998; COD 4322892). The relaxed volume is 5.8% smaller. In the measured cell, the relaxed fractional coordinates put every atom but H within 0.10 Å of its measured place, and every H within 0.40 Å. A measured place of H is often rough, above all where it was found with X-rays, which hardly see H and put it too near the atom that it is bonded to."], "notes_on_the_results": {"notes": ["DFT reaches this structure both by itself and after a learned potential has taken the relaxation's first steps. No distortion of lower symmetry was looked for, except any that an order of spins or orbitals brings, so the crystal may be unstable against one.", "Its volume ends 6% smaller than in the measured structure from which it began. The calculation leaves out thermal and zero-point expansion.", "The strongest bonds, judged by their lengths, form separate C₄H₁₂N₂, CuCl₄ and H₂O groups, and the shortest contact between those is H–O at 1.73 Å. Between atoms other than H it is N–O at 2.75 Å.", "No other structure of this formula was found to lie lower.", "The magnetic order is undecided, since the lowest states are too close to rank with confidence.", "The band gap runs from the top of the valence bands at Γ in the majority spin to the bottom of the conduction bands at the zone-boundary point k = (1, 0, 0) in the other. The least direct gap within one spin lies at the zone-boundary point k = (1, 0, 0). Here k is in the reciprocal axes of the conventional cell."]}, "run_times": {"relaxation_and_ground_state": ["The learned potential PET-MAD, first guess at the structure, which DFT may not use (58 atoms): 19 s on 4 vCPUs (Intel Xeon).", "r²SCAN+rVV10 single point, 16 runs: from 7 s (58 atoms, 15 k-points, light settings) to 49 s (116 atoms, 8 k-points, spin-polarised, light settings) on 16 vCPUs, summing to 4.1 min.", "r²SCAN+rVV10 relaxation, 4 runs (58 atoms, spin-polarised): from 24 s to 51 s (both of those: 72 k-points, 2 steps) on 16 vCPUs (AMD EPYC), summing to 2.4 min.", "r²SCAN+rVV10 single point with band energies, 2 runs (58 atoms, 72 k-points, spin-polarised): 37 s (bands at 32 k-points) and 40 s (bands at 52 k-points) on 16 vCPUs (AMD EPYC).", "Together these used 2.1 vCPU-hours."]}}